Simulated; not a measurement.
{"formula": "La11Pd4Zn9", "space_group": "Cmmm", "property": "electric field gradients and quadrupole couplings", "method": {"name": "r²SCAN", "program": "our DFT code", "known_error": "In our tests on 74 crystals, 83 quadrupole couplings of various elements lay typically 10% from the measured ones, and within 25% four times in five, though small ones can be far off."}, "notes": ["The gradients are for atoms at rest. Vzz is the tensor's principal value of largest size. A coupling is the size of eQVzz/h, for the isotope's tabulated quadrupole moment Q (Stone, IAEA, INDC(NDS)-0833, 2021). A site's number counts its element's sites in the structure's order.", "The gradient at Pd is what is left of large parts that cancel. In our repeats of gradients over 0.3 × 10²¹ V/m² that passed our other checks, our DFT code's and VASP's sizes differed by over a quarter at 3 of 36 sites of Pd and 12 of 55 of Pt."], "caution": "Some of these results are doubtful; see the notes after them.", "structure": {"cell": {"a": 14.304, "b": 21.789, "c": 3.847}, "sites": [["La", "2a", 0, 0, 0], ["La", "4g", 0.2963, 0, 0], ["La", "4i", 0, 0.1673, 0], ["La", "4i", 0, 0.3722, 0], ["La", "8p", 0.2333, 0.1765, 0], ["Pd", "8q", 0.1554, 0.3981, 0.5], ["Zn", "2c", 0.5, 0, 0.5], ["Zn", "8q", 0.0992, 0.268, 0.5], ["Zn", "8q", 0.1428, 0.0721, 0.5]], "relaxed_in": "r²SCAN", "starting_structure": "a calculated one from the Alexandria database"}, "values": {"sites": {"La1": {"Vzz_1e21_V_per_m2": 10.4, "asymmetry": 0.66, "Vzz_axis": "along b", "isotope": "139La", "quadrupole_coupling_size_MHz": 51.9, "highest_NQR_line_MHz": 10.6}, "La2": {"Vzz_1e21_V_per_m2": -1.32, "asymmetry": 0.9, "Vzz_axis": "along b", "isotope": "139La", "quadrupole_coupling_size_MHz": 6.57, "highest_NQR_line_MHz": 1.28}, "La3": {"Vzz_1e21_V_per_m2": 18.0, "asymmetry": 0.09, "Vzz_axis": "along a (towards a neighbouring La)", "isotope": "139La", "quadrupole_coupling_size_MHz": 89.8, "highest_NQR_line_MHz": 19.2}, "La4": {"Vzz_1e21_V_per_m2": -0.97, "asymmetry": 0.79, "Vzz_axis": "along b", "isotope": "139La", "quadrupole_coupling_size_MHz": 4.82, "highest_NQR_line_MHz": 0.964}, "La5": {"Vzz_1e21_V_per_m2": -10.8, "asymmetry": 0.73, "Vzz_axis": "along c", "isotope": "139La", "quadrupole_coupling_size_MHz": 53.7, "highest_NQR_line_MHz": 10.9}, "Pd": {"Vzz_1e21_V_per_m2": 12.0, "asymmetry": 0.21, "isotope": "105Pd", "quadrupole_coupling_size_MHz": 191, "highest_NQR_line_MHz": 56.7}, "Zn1": {"Vzz_1e21_V_per_m2": 1.94, "asymmetry": 0.22, "isotope": "67Zn", "quadrupole_coupling_size_MHz": 5.73, "highest_NQR_line_MHz": 1.7}, "Zn2": {"Vzz_1e21_V_per_m2": 2.54, "asymmetry": 0.14, "isotope": "67Zn", "quadrupole_coupling_size_MHz": 7.48, "highest_NQR_line_MHz": 2.23}, "Zn3": {"Vzz_1e21_V_per_m2": 1.06, "asymmetry": 0.62, "isotope": "67Zn", "quadrupole_coupling_size_MHz": 3.12, "highest_NQR_line_MHz": 0.88}}}, "ground_state": {"method": "r²SCAN", "program": "our DFT code", "energy_above_hull_meV_per_atom": 18, "magnetic_order": "none"}, "notes_on_the_results": {"notes": ["At La2, a coarser mesh of k-points changes the gradient by 10%.", "At La4, a coarser mesh of k-points changes the gradient by 12%.", "At Pd, Zn1, Zn2 and Zn3, a coarser mesh of k-points may change the gradient by up to a quarter, or by 0.04 × 10²¹ V/m² where it is small.", "Where the asymmetry is near 1, Vzz's sign and axis say little."]}, "run_times": {"this_property": ["Our DFT code, r²SCAN single point with electric field gradients, 2 runs (24 atoms): 44 s (168 k-points) and 88 s (330 k-points) on 16 vCPUs (Intel Xeon)."]}}